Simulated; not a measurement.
{"formula": "MgCd4S5", "space_group": "I-4", "property": "point defect", "of": {"defect": "Cd vacancy"}, "method": {"name": "HSE06 supercell at one k-point, with the atoms held where r²SCAN+rVV10 left them after a search in PBEsol, and corrected for its size", "program": "VASP 6.6.1, with our DFT code for the band gap and the permittivities, and pydefect 0.10.1 for the correction", "known_error": "This sort of defect wasn't checked systematically, but donors' levels deeper than 0.1 eV were 0.3 eV from measured ones on average, and anion vacancies' 0.5 eV; it binds localised holes less deeply than our study in r²SCAN, by up to 2 eV in the widest gaps."}, "notes": ["Charges from +4 to −2 were calculated, in a supercell of 50 atoms whose images lie 10.9 Å apart. There, at one mean-value k-point, away from Γ, VASP relaxed 44 defect structures with PBEsol, and then, with r²SCAN+rVV10, the best at each charge that the defect held. A relaxation stops, often at its first step in the second functional, once it is predicted to gain under 4 meV more in the first or 8 meV in the second, and that gain is counted. One that runs out of steps may have up to 50 meV left. The size correction (after Kumagai and Oba) uses a static permittivity of 8.2.", "VASP then ran HSE06 on six of the defect's structures and on the perfect cell, with the atoms held. Those are the states that were stable in r²SCAN or might become so, and the hybrid hasn't tested any other charge. The valence-band top is the perfect cell's highest level, moved by r²SCAN's step from its k-point to the true top, and the gap of 2.6 eV is HSE06's by our DFT code.", "Only the nearest neighbours are listed, so longer bonds may be left out.", "The remaining notes are on the crystal's structure and ground state.", "The gap in r²SCAN+rVV10 is typically 20 to 30% too narrow, by our tests."], "caution": "Some of these results are doubtful; see the notes after them.", "values": {"host_band_gap_eV": 2.58, "stable_charges": [4, 2, 0, -2], "further_charges_may_be_stable": true, "transition_levels": [{"charges": "+4/+2", "above_valence_band_eV": 0.05, "below_conduction_band_eV": 2.54}, {"charges": "+2/0", "above_valence_band_eV": 0.85, "below_conduction_band_eV": 1.74}, {"charges": "0/-2", "above_valence_band_eV": 1.3, "below_conduction_band_eV": 1.29}]}, "structure": {"cell": {"a": 9.181, "c": 5.81}, "sites": [["Mg", "2a", 0, 0, 0], ["Cd", "8g", 0.1005, 0.2981, 0.5008], ["S", "2c", 0, 0.5, 0.25], ["S", "8g", 0.0966, 0.8053, 0.7585]], "relaxed_in": "r²SCAN+rVV10", "starting_structure": "a calculated one, made by putting other elements into a structure from the Materials Project or the Crystallography Open Database and relaxing it with the learned potential PET-OMat"}, "ground_state": {"method": "r²SCAN+rVV10", "program": "our DFT code", "energy_above_hull_meV_per_atom": 14, "magnetic_order": "none"}, "notes_on_the_results": {"notes": ["As the Fermi level rises through the gap, the defect's charge goes from +4 to +2, then 0, then −2. (+4/+2) lies 0.05 eV above the valence-band top and 2.54 eV below the conduction-band bottom. It takes more than one electron at once (negative U), and there the charge +3 lies 0.38 eV higher. (+2/0) lies 0.85 eV above the valence-band top and 1.74 eV below the conduction-band bottom. It takes more than one electron at once, and there the charge +1 lies at most 0.85 eV higher (which is what a free hole adds to the charge of 0), so the size of any negative U isn't known. (0/−2) lies 1.30 eV above the valence-band top and 1.29 eV below the conduction-band bottom. It takes more than one electron at once (negative U), and there the charge −1 lies 0.22 eV higher.", "Counting from the valence-band top, the study from r²SCAN+rVV10's energies, in the same gap, has (+2/0) at 0.72 eV; (0/−1) unsettled at 0.86 eV; (−1/−2) at 1.43 eV. That study's energy at a charge of −1 isn't plain r²SCAN's, whose self-interaction tends to spread a carrier. The trapped hole's energy is taken from its orbital, as calculated in the same structure without that carrier.", "At a charge of −2, its 4 nearest S (at first 2.53 Å away) move about 0.15 Å inwards. At a charge of 0, one S atom nearby moves 1.1 Å towards the site, and then has 1 S at 2.11 Å, while one other S atom moves 0.9 Å towards the site. At a charge of +2, one S atom nearby moves 2.4 Å, into the empty site, and then has 2 S at 2.10 Å. At a charge of +4, one S atom nearby moves 2.3 Å, into the empty site, and then has 2 S at 1.99 to 2.11 Å, while one other S atom moves 2.1 Å towards the site, and 4 atoms have between them formed 3 S–S bonds of 1.99 to 2.11 Å.", "With self-interaction taken out, the study in r²SCAN traps a hole 1.43 eV from the valence-band top, at a charge of −1. Methods can differ by half an eV or more on such a carrier, even on one structure.", "At a charge of 0 or above, the vacancy's holes can bond the anions around it in many ways. So further starting structures brought those anions together, or moved one towards the empty site. The most promising new structures, if any, were also relaxed in r²SCAN+rVV10, and count where it finds them clearly lower. A still lower one isn't ruled out. That near the valence-band top, and at so high a charge, (+4/+2) may not lie in the gap at all, given the error of the correction for the cell's size.", "HSE06 often makes so wide a gap too narrow, by a few tenths of an eV or, in the widest, by over 2 eV, so levels may lie further from one edge or both than is given, and one just inside the true gap may be missed."]}, "run_times": {"this_property": ["Our DFT code, r²SCAN single point, 2 runs (10 atoms): 8 s (45 k-points) and 16 s (160 k-points) on 4 vCPUs (AMD EPYC).", "Our DFT code, r²SCAN single point with band energies, 2 runs (10 atoms, 45 k-points): 8 s (bands at 3 k-points) and 15 s (bands at 42 k-points) on 4 vCPUs (AMD EPYC).", "Our DFT code, HSE06 single point (10 atoms, 45 k-points): 36 s on 16 vCPUs (AMD EPYC).", "Our DFT code, r²SCAN single point with band energies (10 atoms, 5×5×5 k-mesh, bands at 4 k-points): 12 s on 4 vCPUs (AMD EPYC).", "Our DFT code, r²SCAN DFPT Γ-point phonons, permittivity and Born charges with their ground state (10 atoms, 81 k-points, further k-points of its own for the field's response): 50 s on 16 vCPUs (AMD EPYC).", "pydefect, finite-size charge corrections, 48 runs: 2 to 4 s each on 4 vCPUs (AMD EPYC), summing to 2.2 min.", "Its runs, timed or not, include those on the perfect crystal, and the semilocal search for the defect's structures."]}}